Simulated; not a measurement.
{"formula": "YScNi4", "space_group": "F-43m", "property": "optical response and colour of a metal", "method": {"name": "r²SCAN", "program": "dft", "known_error": "In our tests on 21 metals, its reflectance near 633 nm missed the measured one by 4 percentage points in the median, but by 19 to 28 in copper, TiN and AuAl₂, and in an earlier test by 38 in VN."}, "notes": ["The spectrum is that of independent particles, without local fields or spin–orbit coupling. The free electrons' damping isn't calculated, but taken as 0.1 eV. The transitions between bands are smeared by 0.1 eV, and their lifetimes, which would smooth peaks and dips, are left out.", "A reflectance is a flat surface's at normal incidence, and the colour is that of its mirror reflection in daylight. They and ε are means over polarisations. The film is free-standing and has that mean ε, and the sunlight is AM1.5G. The sphere is far smaller than the wavelength, and a value for a range is a mean over photon energy.", "The lowest plasmon is taken as the first energy at which ε₁ rises through zero with an ε₂ under 2, or under 5 if that zero is sharp. The strongest peak of energy loss can lie far higher. Over 8 eV ε₁ often grazes zero, so the plasmon can be many eV wide, and another zero could have counted. Its energy hasn't been tested against measurement."], "structure": {"cell": {"a": 6.989}, "sites": [["Y", "4a", 0, 0, 0], ["Sc", "4c", 0.25, 0.25, 0.25], ["Ni", "16e", 0.6242, 0.6242, 0.6242]], "relaxed_in": "r²SCAN", "starting_structure": "a calculated one from the Alexandria database"}, "values": {"unscreened_plasma_energy_of_free_electrons_eV": 3.14, "lowest_plasmon_eV": 10.44, "interband_onset_eV": null, "reflectance_percent": {"450 nm": 58, "550 nm": 62, "633 nm": 71, "650 nm": 71}, "permittivity_at_633_nm": {"ε1": -16, "ε2": 24}, "interband_ε2": {"0.5 eV": 76, "0.75 eV": 89, "1 eV": 43, "1.25 eV": 34, "1.5 eV": 40, "2 eV": 21, "3 eV": 11, "5 eV": 7.8}, "plasmonic_quality_−ε1/ε2_at_633_nm": 0.67, "colour_CIELAB": {"L*": 83, "a*": 4, "b*": 5, "C*": 6}, "sunlight_absorbed_by_an_opaque_piece_percent": 35, "daylight_through_a_10_nm_film_percent": 23, "absorption_of_a_small_sphere_in_water_um2_per_um3": {"400 to 700 nm": 16, "700 to 1350 nm": 3.7}, "mean_interband_ε2_from_800_to_2500_nm": 55}, "ground_state": {"method": "r²SCAN", "program": "dft", "energy_above_hull_meV_per_atom": 13, "magnetic_order": "none"}, "notes_on_the_results": {"notes": ["The mean ε₁ first rises through zero at 0.38 eV, but with an ε₂ of 98 that is too damped to count as a plasmon. The lowest zero that is sharp, or has little loss, is the plasmon at 10.44 eV.", "The mean ε₂ of the transitions between bands is already over 1 at 0.3 eV, the lowest energy that is looked at, so no onset is given. A clear window, in which it stays under 1 just above the plasmon, is looked for only where the plasmon lies under 5 eV.", "The absorption of a small sphere of it in water has no strong, clear peak between 0.5 and 5 eV, but rises to 62 μm² per μm³ by 5 eV. The sphere's plasmon needs ε₁ near −3.5 and a small ε₂."]}, "run_times": {"this_property": ["r²SCAN single point with independent-particle optics (6 atoms, 9×9×9 k-mesh, 107 bands, k·p interpolation between the k-points): 31 s on 4 vCPUs (AMD EPYC)."]}}